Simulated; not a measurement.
{"formula": "Mn3SnO8", "space_group": "P6_3mc", "property": "phonon spectrum", "method": {"name": "harmonic phonons by finite displacements in r²SCAN+U", "program": "The DFT code for the forces and phonopy 4.13 for the interpolation, with our own scripts for the force constants and sums", "known_error": "In our tests of r²SCAN on magnetic insulators, mostly with a U, the highest optical frequency at Γ, without any longitudinal shift, was typically 1% from the measured one and at worst 35% (17 crystals), and the entropy, which lacks the spins' part, up to 22% too low (4)."}, "notes": ["The force constants are from frozen waves at 4 distinct wavevectors, on a superlattice that is at least 11 Å across.", "The LO–TO splitting is from Born charges and ε∞ found by perturbation theory with PBEsol+U, on the crystal as relaxed in PBEsol+U, with a U of 3.9 eV on Mn, so the longitudinal modes and the highest frequency are less sure than the rest.", "The sums over the modes are given whether or not the crystal survives to each temperature, and leave out anharmonicity, thermal expansion and the spins' part.", "An instability between the calculated wavevectors could be missed, as could a weak one to a uniform strain.", "The Debye temperature is that of a Debye spectrum with the same mean frequency, and can lie far from the usual one, which rests on the sound waves.", "The dispersion's lines are in the reciprocal axes of the conventional cell, and run from Γ up to the wave that doubles the primitive cell. A point with * is interpolated, which is least sure for the lowest branches, and can make a real mode imaginary. At ζ = 0 the longitudinal modes have their shift for that direction.", "The values leave out spin–orbit coupling.", "The remaining notes are on the crystal's structure and ground state.", "In our tests on oxides, the gap in r²SCAN with a U missed measured ones by 0.5 eV on average, and was about as often too wide as too narrow.", "r²SCAN+U can choose the wrong magnetic order, or give one to a crystal that really has none."], "structure": {"cell": {"a": 5.716, "c": 9.307}, "sites": [["Mn", "6c", 0.1676, 0.8324, 0], ["Sn", "2b", "1/3", "2/3", 0.2787], ["O", "2a", 0, 0, 0.1002], ["O", "2b", "1/3", "2/3", 0.8954], ["O", "6c", 0.1589, 0.8411, 0.3914], ["O", "6c", 0.483, 0.517, 0.1156]], "relaxed_in": "r²SCAN+U (U = 1.7 eV on Mn)", "starting_structure": "a calculated one from the Alexandria database"}, "values": {"has_imaginary_modes": false, "highest_frequency_cm-1": 780, "optical_frequencies_at_gamma_cm-1": [96, 96, 158, 158, 179, 196, 196, 196, 202, 238, 241, 241, 251, 252, 252, 299, 299, 306, 306, 373, 374, 374, 375, 375, 375, 428, 428, 428, 444, 444, 447, 461, 469, 469, 469, 469, 473, 483, 487, 493, 493, 494, 494, 510, 517, 519, 519, 520, 520, 534, 534, 544, 544, 574, 588, 588, 596, 597, 597, 607, 623, 632, 648, 670, 670, 682, 682, 731, 779], "frequencies_at_zone_boundary_cm-1": {"A": [60, 60, 60, 60, 108, 108, 182, 182, 182, 182, 199, 199, 245, 245, 245, 245, 276, 276, 303, 303, 303, 303, 375, 375, 375, 375, 376, 376, 435, 435, 435, 435, 436, 436, 469, 469, 469, 469, 469, 469, 485, 485, 495, 495, 495, 495, 515, 515, 518, 518, 518, 518, 540, 540, 540, 540, 594, 594, 594, 594, 594, 594, 625, 625, 647, 647, 676, 676, 676, 676, 778, 778], "M": [98, 112, 117, 122, 129, 147, 164, 168, 190, 225, 225, 229, 234, 235, 263, 265, 274, 283, 297, 299, 305, 311, 326, 328, 331, 340, 381, 393, 430, 433, 441, 445, 446, 453, 458, 461, 470, 475, 487, 489, 491, 494, 495, 498, 505, 509, 515, 515, 528, 529, 542, 547, 549, 557, 566, 568, 578, 590, 598, 605, 606, 606, 606, 625, 651, 655, 665, 673, 702, 709, 730, 749], "L": [98, 98, 116, 116, 155, 155, 158, 158, 211, 211, 227, 227, 230, 230, 271, 271, 274, 274, 298, 298, 306, 306, 330, 330, 334, 334, 387, 387, 431, 431, 445, 445, 451, 451, 460, 460, 471, 471, 489, 489, 491, 491, 496, 496, 511, 511, 512, 512, 526, 526, 546, 546, 555, 555, 565, 565, 580, 580, 601, 601, 606, 606, 619, 619, 661, 661, 662, 662, 705, 705, 739, 739]}, "dispersion_cm-1": {"(ζ, 0, 0)": {"ζ = 0": [0, 0, 0, 96, 96, 158, 158, 179, 196, 196, 196, 202, 238, 241, 241, 251, 252, 253, 299, 299, 306, 306, 373, 374, 375, 375, 375, 379, 428, 428, 437, 444, 444, 447, 461, 469, 469, 469, 473, 483, 487, 493, 493, 495, 495, 510, 517, 518, 519, 519, 520, 532, 534, 544, 544, 574, 585, 588, 588, 596, 597, 607, 623, 632, 637, 648, 670, 682, 682, 703, 731, 779], "ζ = 1/4*": [57, 68, 112, 114, 119, 153, 165, 182, 185, 204, 220, 222, 224, 237, 242, 244, 246, 258, 306, 307, 310, 310, 350, 357, 359, 361, 380, 386, 427, 436, 445, 445, 452, 455, 456, 464, 468, 470, 478, 480, 486, 493, 496, 501, 502, 508, 511, 518, 518, 521, 536, 538, 545, 548, 554, 571, 588, 589, 594, 601, 605, 607, 613, 624, 641, 660, 663, 675, 698, 705, 729, 764], "ζ = 1/2": [98, 112, 117, 122, 129, 147, 164, 168, 190, 225, 225, 229, 234, 235, 263, 265, 274, 283, 297, 299, 305, 311, 326, 328, 331, 340, 381, 393, 430, 433, 441, 445, 446, 453, 458, 461, 470, 475, 487, 489, 491, 494, 495, 498, 505, 509, 515, 515, 528, 529, 542, 547, 549, 557, 566, 568, 578, 590, 598, 605, 606, 606, 606, 625, 651, 655, 665, 673, 702, 709, 730, 749]}, "(ζ, ζ, 0)": {"ζ = 0": [0, 0, 0, 96, 96, 158, 158, 179, 196, 196, 196, 202, 238, 241, 241, 251, 252, 253, 299, 299, 306, 306, 373, 374, 375, 375, 375, 379, 428, 428, 437, 444, 444, 447, 461, 469, 469, 469, 473, 483, 487, 493, 493, 495, 495, 510, 517, 518, 519, 519, 520, 532, 534, 544, 544, 574, 585, 588, 588, 596, 597, 607, 623, 632, 637, 648, 670, 682, 682, 703, 731, 779], "ζ = 1/3*": [94, 113, 113, 137, 137, 165, 182, 196, 211, 221, 221, 228, 228, 239, 239, 241, 262, 262, 295, 295, 312, 312, 340, 340, 345, 351, 387, 387, 418, 430, 445, 445, 447, 447, 463, 463, 472, 472, 488, 491, 497, 497, 501, 503, 503, 506, 508, 514, 514, 527, 543, 543, 556, 561, 561, 569, 569, 587, 603, 603, 606, 628, 628, 630, 647, 647, 665, 665, 699, 707, 735, 735], "ζ = 1/2": [98, 112, 117, 122, 129, 147, 164, 168, 190, 225, 225, 229, 234, 235, 263, 265, 274, 283, 297, 299, 305, 311, 326, 328, 331, 340, 381, 393, 430, 433, 441, 445, 446, 453, 458, 461, 470, 475, 487, 489, 491, 494, 495, 498, 505, 509, 515, 515, 528, 529, 542, 547, 549, 557, 566, 568, 578, 590, 598, 605, 606, 606, 606, 625, 651, 655, 665, 673, 702, 709, 730, 749]}, "(0, 0, ζ)": {"ζ = 0": [0, 0, 0, 96, 96, 158, 158, 179, 196, 196, 196, 202, 238, 241, 241, 252, 252, 293, 299, 299, 306, 306, 374, 374, 375, 375, 375, 376, 428, 428, 428, 444, 444, 447, 461, 469, 469, 469, 469, 473, 483, 487, 493, 493, 495, 495, 510, 519, 519, 519, 520, 520, 534, 534, 544, 544, 588, 588, 591, 596, 597, 597, 623, 626, 640, 648, 670, 670, 682, 682, 768, 779], "ζ = 1/4*": [31, 31, 56, 84, 84, 154, 167, 167, 192, 192, 197, 201, 242, 242, 250, 250, 255, 289, 300, 300, 305, 305, 375, 375, 375, 375, 375, 376, 430, 430, 430, 441, 441, 443, 464, 469, 469, 469, 469, 472, 484, 486, 494, 494, 495, 495, 511, 518, 518, 518, 519, 519, 536, 536, 543, 543, 590, 590, 592, 596, 596, 596, 624, 626, 643, 648, 672, 672, 681, 681, 772, 780], "ζ = 1/2": [60, 60, 60, 60, 108, 108, 182, 182, 182, 182, 199, 199, 245, 245, 245, 245, 276, 276, 303, 303, 303, 303, 375, 375, 375, 375, 376, 376, 435, 435, 435, 435, 436, 436, 469, 469, 469, 469, 469, 469, 485, 485, 495, 495, 495, 495, 515, 515, 518, 518, 518, 518, 540, 540, 540, 540, 594, 594, 594, 594, 594, 594, 625, 625, 647, 647, 676, 676, 676, 676, 778, 778]}}, "density_of_states": {"bin_width_cm-1": 40, "percent_of_modes": [0, 1, 4, 3, 4, 7, 5, 6, 4, 4, 3, 11, 15, 7, 6, 7, 6, 3, 2, 0]}, "mean_frequency_cm-1": 430, "mean_frequency_by_element_cm-1": {"Mn": 345, "Sn": 203, "O": 490}, "debye_temperature_of_the_mean_frequency_K": 825, "widest_gap_cm-1": 25, "branch_groups": [{"branches": 22, "range_cm-1": [0, 313], "kinetic_energy_percent": {"Mn": 41, "O": 34, "Sn": 24}}, {"branches": 6, "range_cm-1": [326, 393], "kinetic_energy_percent": {"O": 50, "Mn": 46}}, {"branches": 42, "range_cm-1": [418, 709], "kinetic_energy_percent": {"O": 85, "Mn": 14}}, {"branches": 2, "range_cm-1": [728, 780], "kinetic_energy_percent": {"O": 90}}], "zero_point_energy_meV_per_atom": 79.9, "vibrational_free_energy_meV_per_atom": {"50 K": 80, "100 K": 79, "200 K": 74, "298 K": 63, "600 K": -5, "1000 K": -149}, "vibrational_entropy_J_per_K_mol_atoms": {"50 K": 0.5, "100 K": 2.4, "200 K": 8.1, "298 K": 14.1, "600 K": 28.3, "1000 K": 40.3}, "isochoric_heat_capacity_J_per_K_mol_atoms": {"50 K": 1.3, "100 K": 4.7, "200 K": 12.4, "298 K": 17.4, "600 K": 22.6, "1000 K": 24.0}, "isochoric_specific_heat_at_298_K_J_per_g_K": 0.506, "mean_on_site_force_constant_N_per_m": {"Mn": 467, "Sn": 390, "O": 246}, "rms_displacement_along_one_axis_at_298_K_Å": {"Mn": 0.057, "Sn": 0.059, "O": 0.069}, "rms_displacement_along_one_axis_at_0_K_Å": {"Mn": 0.034, "Sn": 0.03, "O": 0.051}, "rms_displacement_by_axis_at_298_K_Å": {"Mn": {"c": 0.064, "perpendicular to c": 0.053}, "Sn": {"c": 0.055, "perpendicular to c": 0.061}, "O": {"c": 0.074, "perpendicular to c": 0.067}}}, "ground_state": {"method": "r²SCAN+U", "program": "dft", "energy_above_hull_meV_per_atom": 65, "magnetic_order": "ferromagnetic"}, "notes_on_the_results": {"notes": ["The optical frequencies at Γ are without the shift of the longitudinal modes, which takes none above the highest.", "The zone's boundary is listed only where a wave doubles the cell. The softest mode there has 41% of its kinetic energy on Mn, 29% on O and 29% on Sn, and moves the atoms mostly perpendicular to c.", "The forces are those of its calculated ferromagnetic order at 0 K."]}, "run_times": {"this_property": ["r²SCAN+U single point, 71 runs (spin-polarised): from 23 s (24 atoms, 144 k-points) to 3.0 min (48 atoms, 72 k-points) on 16 vCPUs (AMD EPYC), summing to 2.0 h.", "PBEsol+U single point, 2 runs (24 atoms, spin-polarised): 21 s (48 k-points) and 53 s (196 k-points) on 4 vCPUs (AMD EPYC).", "PBEsol+U relaxation (24 atoms, 48 k-points, spin-polarised, 6 steps): 14 s on 16 vCPUs (AMD EPYC).", "PBEsol+U single point with band energies, 2 runs (24 atoms, 196 k-points, spin-polarised): 25 s (bands at 28 k-points) and 36 s (bands at 49 k-points) on 16 vCPUs (AMD EPYC).", "PBEsol+U DFPT permittivity and Born charges with their ground state (24 atoms, 75 k-points, further k-points of its own for the field's response, spin-polarised): 48 s on 16 vCPUs (AMD EPYC).", "phonopy, phonon spectrum and thermal properties from given force constants (24 atoms): 5 s on 4 vCPUs (AMD EPYC).", "phonopy, phonon density of states from given force constants (24 atoms): 3 s on 4 vCPUs (AMD EPYC).", "phonopy, phonon dispersion from given force constants (24 atoms): 2 s on 4 vCPUs (AMD EPYC).", "Together these used 32 vCPU-hours."]}}